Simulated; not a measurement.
{"formula": "Pb3Bi2S6", "space_group": "Cmcm", "property": "the elastic constants, and the bulk, shear and Young's moduli", "method": {"name": "small strains, starting from the crystal as relaxed in vdW-DF-cx", "program": "VASP 6.6.1", "run_in": "vdW-DF-cx", "as_run": ["VASP strained the relaxed crystal, in vdW-DF-cx."], "in_general": "The cell is strained slightly along each independent direction, its atoms are relaxed, and the elastic constants are read from the stresses, in the ground state's own method and magnetic order. The moduli are Hill's means for a dense polycrystal at 0 K. They say how a perfect crystal gives at first, and nothing of when it yields or breaks. Our DFT code, VASP or ABINIT gives the forces and stresses, and our own scripts fit the constants to them. Outside our DFT code they also relax the atoms, and they correct VASP's stress for its cutoff.", "caveats": ["The real crystal has Pb and Bi mixed almost equally on two sites. This is an ordered model of it, with Bi on the one that it seems to prefer."]}, "notes": ["VASP strained the relaxed crystal, in vdW-DF-cx."], "caution": "Some of these results are doubtful; see the notes after them.", "structure": {"cell": {"a": 4.075, "b": 13.356, "c": 20.605}, "sites": [["Pb", "4c", 0, 0.179, 0.25], ["Bi", "8f", 0, 0.0833, 0.6335], ["Pb", "8f", 0, 0.3563, 0.5454], ["S", "4a", 0, 0, 0], ["S", "4c", 0, 0.8272, 0.25], ["S", "8f", 0, 0.2747, 0.1033], ["S", "8f", 0, 0.4489, 0.6654]], "relaxed_in": "vdW-DF-cx", "starting_structure": "a guess, made by exchanging Pb and Bi on two sites of an entry of the Crystallography Open Database"}, "values": {"bulk_modulus_in_GPa": 56, "shear_modulus_in_GPa": 20, "Young's_modulus_in_GPa": 54}, "notes_on_the_results": {"notes": ["Elastic constants in GPa (atoms relaxed under strains of about 1%, x along a and y in the plane of a and b): C₁₁ = 97.3, C₁₂ = 43.8, C₁₃ = 34.1, C₂₂ = 73.5, C₂₃ = 41.2, C₃₃ = 96.7, C₄₄ = 7.3, C₅₅ = 21.0, C₆₆ = 41.3.", "A polycrystal, by Hill's mean: bulk modulus 55.9 GPa, shear modulus 20.3 GPa, Young's modulus 54.4 GPa, Poisson's ratio 0.34. The crystal is so anisotropic that the mean is only a rough guide, since Reuss's and Voigt's bounds put the shear modulus between 16.8 and 23.8 GPa."]}, "run_times": {"this_calculation": ["The learned potential PET-OMat, finite-difference Hessian to precondition DFT's relaxation, 7 runs (22 atoms): 9 to 12 s each on 4 vCPUs, summing to 77 s.", "VASP, vdW-DF-cx relaxation in a fixed cell for the elastic constants, 7 runs (22 atoms, 90 k-points): from 8.9 min (2 steps) to 48 min (4 steps) on 32 vCPUs, summing to 2.7 h.", "VASP, vdW-DF-cx single point for the elastic constants (22 atoms, 90 k-points): 16 min on 32 vCPUs (Intel Xeon).", "Together these used 95 vCPU-hours."]}}